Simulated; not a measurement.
{"formula": "Na2Sc2RhO6", "space_group": "C2/m", "property": "refractive index and optical absorption", "method": {"name": "r²SCAN by independent particles, moved to HSE06's gap, without excitons, local fields, phonons or spin–orbit coupling", "program": "dft", "known_error": "We have no test on magnets, and in our tests on 54 other crystals with direct gaps over 1.2 eV, it missed the refractive index measured below the gap by 3% on average."}, "notes": ["The onsets share the error of HSE06's gap. In our one test on a magnet of a 4d or 5d metal HSE06's gap was about 2 eV wider than the measured one, and in 44 magnetic insulators of 3d metals it missed by 0.7 eV on average.", "The remaining notes are on the crystal's structure and ground state.", "r²SCAN can choose the wrong magnetic order, or give one to a crystal that really has none."], "caution": "Some of these results are doubtful; see the notes after them.", "structure": {"cell": {"a": 5.388, "b": 9.205, "c": 5.753, "beta": 107.53}, "sites": [["Na", "4g", 0, 0.1612, 0], ["Sc", "4h", 0, 0.3372, 0.5], ["Rh", "2c", 0, 0, 0.5], ["O", "4i", 0.2592, 0, 0.2994], ["O", "8j", 0.2183, 0.1626, 0.6944]], "relaxed_in": "r²SCAN", "starting_structure": "a calculated one from the Alexandria database"}, "values": {"refractive_index_at_long_wavelengths": 2.1, "electronic_permittivity": 4.46, "refractive_index_at_589_nm": 2.52, "refractive_index_at_589_nm_by_polarisation": {"at 36° from c": 1.9, "at 54° from a": 2.05, "along b": 3.57}, "birefringence_at_long_wavelengths": 0.44, "birefringence_at_589_nm": 1.671, "abbe_number": null, "onset_of_direct_absorption_at_1_per_μm_eV": 2.0, "onset_above_band_gap_eV": 0.2, "onset_of_direct_absorption_at_10_per_μm_eV": 2.06, "direct_absorption_at_589_nm_per_μm": 14, "efficiency_of_an_ideal_solar_cell_0.5_μm_thick_by_direct_absorption_percent": 14.9}, "ground_state": {"method": "r²SCAN", "program": "dft", "energy_above_hull_meV_per_atom": 60, "magnetic_order": "antiferromagnetic", "kind_of_order_is_decided_in_this_method": false}, "notes_on_the_results": {"notes": ["Every transition is moved up by 1.49 eV, which makes the least direct gap 1.96 eV, as in HSE06. The band gap in HSE06 is 1.80 eV, and without phonons nothing is absorbed between the two.", "The transition across r²SCAN's least direct gap is forbidden or nearly so: its Kane energy 2|p|²/m is under 0.01 eV. No transition at that point up to 3.0 eV higher has a mean Kane energy of 1 eV.", "Some polarisation reaches 1 per μm at 1.98 eV, and at 2.26 eV all of them do, a spread of 0.28 eV. The first polarisation lies at 3° from a and the last nearly perpendicular to the ab plane, 85° apart.", "Up to 9 eV, the mean ε₂, smoothed by 0.1 eV, has 5 peaks, of which the lowest in energy and the most prominent are 3.2 at 2.2 eV, 2.0 at 3.9 eV, 6.5 at 6.3 eV and 6.5 at 7.9 eV.", "Light of 589 nm lies above the direct gap, so the index there is the real part of a complex one, which we haven't tested and which can change fast with the wavelength. The mean index doesn't rise from 656 nm to 486, where it is 2.38 and 1.95, so it has no Abbe number.", "The mean indices, the absorption, its onsets and the efficiency are from n and k averaged over the three principal polarisations, whose permittivities are the eigenvalues of the complex tensor. The electronic permittivity is the mean of those eigenvalues in the static limit, and so needn't be the mean index squared. At 589 nm the three polarisations have indices of 1.99, 1.99 and 3.57, and coefficients 4πk/λ of 9.4, 0.35 and 33 per μm. The principal polarisations aren't all linear here, so their indices differ from those of linear ones, which give the birefringence. The onsets that are given for single polarisations are for linear ones, which needn't be these. Where the polarisations differ much, a real film or powder can be far from their mean, depending on its grains' size and orientation.", "Sunlight (AM1.5G) offers 19.7 mA/cm² above the band gap of 1.80 eV, of which a film 500 nm thick on a mirror, with no reflection at its front, absorbs 10.9 by direct transitions. With only the radiative loss of a perfect absorber with that gap, a film's efficiency would be 14.9%. That is as uncertain as the absorption near the edge.", "The shift exceeds the gap that it corrects, so the strength of the absorption near the edge is uncertain. Where that absorption is strong, the index is uncertain too, even at long wavelengths. In a magnet one shift for all transitions is crude, and those within an ion's own shell, which colour many such crystals, are missing.", "HSE06 can hold up moments and open a false gap in a compound of a 4d or 5d metal that is really a metal, as many ruthenates and molybdates are.", "The remaining notes are on the crystal's structure and ground state.", "The magnetic order is undecided, since the lowest states are too close to rank with confidence.", "The gap depends on the order: in r²SCAN and on the same k-points, another state, with a net moment of 1.0 μB per formula unit, has a gap that is 0.09 eV narrower.", "Without a U, the gap in r²SCAN of a compound with moments on an open d shell can be several times too narrow.", "The ground state leaves out spin–orbit coupling, which is strong on Rh, and can change or remove the moments, and with them the order and any gap."]}, "run_times": {"this_property": ["HSE06 single point with band energies (22 atoms, 30 k-points, bands at 6 k-points, spin-polarised): 61 s on 16 vCPUs (Intel Xeon).", "r²SCAN single point with independent-particle optics (22 atoms, 147 k-points, 184 bands, k·p interpolation between the k-points, spin-polarised): 97 s on 16 vCPUs (Intel Xeon).", "r²SCAN single point with independent-particle optics (22 atoms, 147 k-points, 1 k-point for the optics, 56 empty bands, spin-polarised): 16 s on 16 vCPUs (AMD EPYC).", "Together these used 46 vCPU-minutes."]}}